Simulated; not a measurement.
{"formula": "Na2Ti2Sb2O", "space_group": "I4/mmm", "property": "sound speeds, the Debye temperature, and rough estimates of the thermal conductivity", "method": {"name": "Christoffel's equation for sound, starting from the crystal as relaxed in optB88-vdW", "program": "VASP 6.6.1", "in_general": "The elastic constants, from strained cells in the ground state's own method, give the speeds and the Debye temperature. Cahill's model gives the conductivity of a glass, and Slack's formula a rough one for the crystal, with no scattering calculated and the anharmonicity guessed from Poisson's ratio. In our test on 51 measured crystals, with r²SCAN's elastic constants, Slack's was typically off by a factor of 2.6, either way. The ground state's own program gives the stresses. Our own scripts fit the elastic constants to them, and apply the published formulas.", "caveats": ["The ground state's runs didn't search the filling of the open d or f shell, so a state of lower energy, perhaps with a gap, may have been missed."]}, "values": {"longitudinal_sound_speed_of_a_polycrystal_in_km/s": null, "shear_sound_speed_of_a_polycrystal_in_km/s": null, "Debye_mean_of_the_sound_speeds_in_km/s": null, "highest_sound_speed_in_any_direction_in_km/s": null, "lowest_sound_speed_in_any_direction_in_km/s": null, "acoustic_impedance_of_a_polycrystal_in_MRayl": null, "Debye_temperature_from_the_elastic_constants_in_K": null, "least_lattice_thermal_conductivity_at_300_K_by_Cahill's_model_in_W/(m_K)": null, "lattice_thermal_conductivity_at_300_K_by_Slack's_formula_in_W/(m_K)": null}, "structure": {"cell": {"a": 4.14, "c": 16.599}, "sites": [["Na", "4e", 0, 0, 0.1827], ["Ti", "4c", 0, 0.5, 0], ["Sb", "4e", 0, 0, 0.3778], ["O", "2a", 0, 0, 0]], "relaxed_in": "optB88-vdW", "starting_structure": "a measured one from the Crystallography Open Database"}, "notes_on_the_results": {"notes": ["Sound, from the elastic constants by VASP's optB88-vdW: not settled. A strained cell lies 0.6 meV per atom lower than it would if its stress were linear in the strain, so the stresses give no reliable elastic constants. That can happen where a strain lets an open shell's orbitals or spins settle into another state, or where the crystal is near an instability."]}, "run_times": {"this_calculation": ["The learned potential PET-OMat, finite-difference Hessian to precondition DFT's relaxation, 5 runs (7 atoms): 7 to 12 s each on 4 vCPUs (Intel Xeon), summing to 43 s.", "VASP, optB88-vdW relaxation in a fixed cell for the elastic constants, 5 runs (7 atoms, 16×16×16 k-mesh, spin-polarised): from 16 min (2 steps) to 3.8 h (4 steps) on 16 vCPUs (AMD EPYC), summing to 9.2 h.", "Together these used 147 vCPU-hours."]}}